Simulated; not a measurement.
{"formula": "LiZnP", "space_group": "F-43m", "property": "elastic stiffness", "method": {"name": "r²SCAN, from the stresses under strains of about 1% with the atoms relaxed, at 0 K", "program": "dft", "known_error": "In our tests of r²SCAN on semiconductors and insulators without moments, the bulk modulus was typically 6% from the measured one (167 crystals), and the shear modulus 4%, mostly too high (57)."}, "notes": ["The constants are the independent ones, in Voigt's notation.", "The first three moduli are a polycrystal's, as Hill's means of Reuss's and Voigt's bounds, and they give the sound speeds and the Debye temperature. The hydrostatic bulk modulus is a single crystal's, in the limit of zero pressure. The minimum conductivity is Cahill's estimate of what vibrations alone would carry in the same solid fully disordered, at high temperature, and isn't the crystal's.", "An elastically stable crystal can still have unstable vibrations.", "The remaining notes are on the crystal's structure and ground state.", "The gap in r²SCAN is typically 20 to 30% too narrow, by our tests."], "caution": "The crystal's structure or ground state is in some doubt; see the notes after the results.", "structure": {"cell": {"a": 5.705}, "sites": [["Li", "4a", 0, 0, 0], ["Zn", "4b", 0.5, 0.5, 0.5], ["P", "4c", 0.25, 0.25, 0.25]], "relaxed_in": "r²SCAN", "starting_structure": "a measured one from the Crystallography Open Database"}, "values": {"bulk_modulus_GPa": 70.0, "shear_modulus_GPa": 57.2, "young_modulus_GPa": 135, "poisson_ratio": 0.18, "elastically_stable": true, "elastic_constants_GPa": {"C11": 139, "C12": 35.6, "C44": 61.4}, "density_g_per_cm3": 3.69, "hydrostatic_bulk_modulus_GPa": 70.0, "bulk_modulus_bounds_GPa": [70.0, 70.0], "shear_modulus_bounds_GPa": [57.0, 57.5], "universal_anisotropy_index": 0.04, "bulk_over_shear_modulus": 1.22, "young_moduli_along_x_y_z_GPa": [124, 124, 124], "linear_compressibilities_along_x_y_z_per_TPa": [4.76, 4.76, 4.76], "longitudinal_sound_speed_km_per_s": 6.29, "transverse_sound_speed_km_per_s": 3.94, "mean_sound_speed_km_per_s": 4.33, "debye_temperature_K": 518, "minimum_lattice_thermal_conductivity_W_per_m_K": 1.3}, "ground_state": {"method": "r²SCAN", "program": "dft", "energy_above_hull_meV_per_atom": 0, "magnetic_order": "none"}, "notes_on_the_results": {"notes": ["The remaining notes are on the crystal's structure and ground state.", "Learned potentials relaxed some other structures of this formula and put them higher, and DFT didn't calculate them, so one may still be lower."]}, "run_times": {"this_property": ["r²SCAN relaxation in a fixed cell for the elastic constants, 2 runs (3 atoms, 7×7×7 k-mesh, 4 steps): 10 s each on 4 vCPUs (AMD EPYC)."]}}